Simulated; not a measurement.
{"formula": "V8N", "space_group": "P4_2/mnm", "property": "Raman spectrum", "method": {"name": "harmonic modes at Γ, from force constants by perturbation theory in r²SCAN", "program": "The DFT code, with our own scripts for the modes and their symmetries", "known_error": "In our tests on 8 metals, half of 23 measured Raman lines were met within 2.1%, but three were 13 to 15% off."}, "notes": ["The lines' areas aren't calculated.", "The k-points can move a metal's low modes far: in our tests a denser mesh raised one by half in one metal, and made a large imaginary one real in another."], "caution": "Some of these results are doubtful; see the notes after them.", "structure": {"cell": {"a": 8.678, "c": 2.959}, "sites": [["V", "4f", 0.1569, 0.1569, 0], ["V", "4f", 0.3877, 0.3877, 0], ["V", "8i", 0.1149, 0.6268, 0], ["N", "2a", 0, 0, 0]], "relaxed_in": "r²SCAN", "starting_structure": "a calculated one from the Materials Project"}, "values": {"lines_allowed_by_symmetry": 16, "strongest_line_cm-1": null, "strongest_line_percent_of_area": null, "strongest_line_efficiency_1e-9_per_cm_per_sr": null, "total_efficiency_1e-9_per_cm_per_sr": null, "lines": [{"frequency_cm-1": 116, "symmetry": "B1g", "kinetic_energy_and_motion": "V 100%"}, {"frequency_cm-1": 144, "symmetry": "Eg", "kinetic_energy_and_motion": "V 100%"}, {"frequency_cm-1": 179, "symmetry": "A1g", "kinetic_energy_and_motion": "V 100%"}, {"frequency_cm-1": 190, "symmetry": "B1g", "kinetic_energy_and_motion": "V 100%"}, {"frequency_cm-1": 203, "symmetry": "Eg", "kinetic_energy_and_motion": "V 100%"}, {"frequency_cm-1": 215, "symmetry": "B2g", "kinetic_energy_and_motion": "V 100%"}, {"frequency_cm-1": 223, "symmetry": "B1g", "kinetic_energy_and_motion": "V 100%"}, {"frequency_cm-1": 242, "symmetry": "Eg", "kinetic_energy_and_motion": "V 100%"}, {"frequency_cm-1": 245, "symmetry": "A1g", "kinetic_energy_and_motion": "V 100%"}, {"frequency_cm-1": 249, "symmetry": "B2g", "kinetic_energy_and_motion": "V 100%"}, {"frequency_cm-1": 276, "symmetry": "A1g", "kinetic_energy_and_motion": "V 100%"}, {"frequency_cm-1": 279, "symmetry": "Eg", "kinetic_energy_and_motion": "V 100%"}, {"frequency_cm-1": 281, "symmetry": "B1g", "kinetic_energy_and_motion": "V 100%"}, {"frequency_cm-1": 292, "symmetry": "B2g", "kinetic_energy_and_motion": "V 100%"}, {"frequency_cm-1": 351, "symmetry": "B2g", "kinetic_energy_and_motion": "V 100%"}, {"frequency_cm-1": 376, "symmetry": "A1g", "kinetic_energy_and_motion": "V 100%"}], "optical_modes_by_where_symmetry_allows_them": {"Raman": "4A1g + 4B1g + 4B2g + 4Eg", "infrared": "3A2u + 9Eu", "neither Raman nor infrared": "A1u + 4A2g + 4B1u + B2u"}}, "ground_state": {"method": "r²SCAN", "program": "dft", "energy_above_hull_meV_per_atom": 0, "magnetic_order": "none"}, "notes_on_the_results": {"notes": ["In r²SCAN the crystal has no gap, so any laser would be in resonance.", "A separate calculation of its harmonic spectrum, by frozen waves, found no imaginary mode at its own wavevectors."]}, "run_times": {"this_property": ["r²SCAN DFPT Γ-point phonons with their ground state (18 atoms, 384 k-points): 33 min on 16 vCPUs (AMD EPYC)."]}}